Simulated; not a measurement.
{"formula": "C13H17NO3SSe2", "space_group": "P-1", "property": "Bader charges", "method": {"name": "r²SCAN+rVV10, with Bader's analysis of the density", "program": "our DFT code", "known_error": "In our tests on over 100 crystals, our DFT code's and VASP's mean charges of an element differed by 0.01 e in the median, and by about 0.3 e at most, in perchlorates, where our DFT code's match a calculation with all the electrons."}, "notes": ["Sites are numbered by element in the order of the structure's list, and are given only where an element's atoms differ by 0.05 e or more.", "A Bader charge is not an oxidation state: in a salt it's usually smaller, and in an alloy it also counts how the atoms share the space.", "Our own script averages the atoms' charges, and gives any maximum of the density on a bond between two like atoms of a non-metal or metalloid to those atoms."], "caution": "The crystal's structure or ground state is in some doubt; see the notes after the results.", "structure": {"cell": {"a": 6.242, "b": 10.452, "c": 11.464, "alpha": 99.47, "beta": 97.97, "gamma": 97.19}, "sites": [["C", "2i", 0.0072, 0.407, 0.3557], ["C", "2i", 0.0281, 0.2298, 0.9671], ["C", "2i", 0.0364, 0.2355, 0.4734], ["C", "2i", 0.0797, 0.7849, 0.1635], ["C", "2i", 0.134, 0.8099, 0.9527], ["C", "2i", 0.1313, 0.3434, 0.4307], ["C", "2i", 0.1892, 0.8046, 0.558], ["C", "2i", 0.2166, 0.6374, 0.6773], ["C", "2i", 0.1761, 0.1635, 0.5484], ["C", "2i", 0.2681, 0.7062, 0.1724], ["C", "2i", 0.3163, 0.7422, 0.6337], ["C", "2i", 0.3416, 0.7464, 0.9685], ["C", "2i", 0.4372, 0.7572, 0.1011], ["H", "2i", 0.0413, 0.2439, 0.7819], ["H", "2i", 0.0538, 0.7859, 0.8592], ["H", "2i", 0.0831, 0.4898, 0.3225], ["H", "2i", 0.0778, 0.0952, 0.5894], ["H", "2i", 0.1582, 0.1681, 0.9725], ["H", "2i", 0.1814, 0.9163, 0.9738], ["H", "2i", 0.1785, 0.5471, 0.9294], ["H", "2i", 0.2053, 0.6028, 0.1344], ["H", "2i", 0.266, 0.8865, 0.5237], ["H", "2i", 0.2209, 0.3745, 0.0787], ["H", "2i", 0.273, 0.1063, 0.4929], ["H", "2i", 0.3056, 0.3775, 0.4564], ["H", "2i", 0.2898, 0.2313, 0.6189], ["H", "2i", 0.3417, 0.7114, 0.2654], ["H", "2i", 0.4912, 0.7739, 0.659], ["H", "2i", 0.4641, 0.7962, 0.9249], ["H", "2i", 0.4205, 0.2934, 0.8904], ["O", "2i", 0.1216, 0.3654, 0.003], ["O", "2i", 0.3002, 0.4225, 0.7486], ["O", "2i", 0.4035, 0.3848, 0.2153], ["N", "2i", 0.3076, 0.6065, 0.9118], ["Se", "2i", 0.1983, 0.9706, 0.233], ["Se", "2i", 0.4536, 0.0574, 0.8233], ["S", "2i", 0.3687, 0.5621, 0.78]], "relaxed_in": "r²SCAN+rVV10", "starting_structure": "a measured one from the Crystallography Open Database"}, "values": {"mean_charges_e": {"C": 0.02, "H": 0.11, "O": -1.32, "N": -1.43, "Se": 0.01, "S": 3.19}, "charges_of_unlike_sites_e": {"C1": -0.01, "C2": 0.52, "C3": 0.0, "C4": -0.14, "C5": -0.01, "C6": -0.01, "C7": -0.03, "C8": -0.22, "C9": -0.03, "C10": 0.03, "C11": -0.03, "C12": 0.36, "C13": -0.14, "H1": 0.09, "H2": 0.03, "H3": 0.08, "H4": 0.02, "H5": 0.01, "H6": 0.04, "H7": 0.49, "H8": 0.04, "H9": 0.06, "H10": 0.62, "H11": 0.03, "H12": 0.05, "H13": 0.06, "H14": 0.04, "H15": 0.08, "H16": 0.05, "H17": 0.11, "O1": -1.18, "O2": -1.39, "O3": -1.4}, "mean_basin_volumes_Å3": {"C": 9.3, "H": 5.9, "O": 16.5, "N": 13.3, "Se": 31.7, "S": 5.6}}, "ground_state": {"method": "r²SCAN+rVV10", "program": "our DFT code", "energy_above_hull_meV_per_atom": 180, "magnetic_order": "none"}, "notes_on_the_results": {"notes": ["The basins leave out 2% of the cell, where the density is under 0.001 electrons per bohr³.", "The remaining notes are on the crystal's structure and ground state.", "Its volume ends 6% smaller than in the measured structure from which it began. The calculation leaves out thermal and zero-point expansion.", "In our tests on crystals of molecules, so narrow a gap in r²SCAN+rVV10 was typically 25 to 40% narrower than HSE06's, which may itself be too narrow."]}, "run_times": {"this_property": ["Our DFT code, r²SCAN+rVV10 single point with Bader charges (74 atoms, 72 k-points): 34 s on 16 vCPUs (AMD EPYC)."]}}